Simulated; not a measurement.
{"series": "Dopants on 6.25% of the Si sites of 4H-SiC (3.0×10²¹ cm⁻³)", "what_changes": "the dopant", "about": "These values are gathered from the members' own records, and the series may have further members that aren't given here. A pair of members is compared in the methods that have both. The methods disagree on it if two put it in opposite orders, each by more than any stated margin, and it's otherwise too close to tell if one is within that margin. Signs are counted likewise. A percentage is null where the mean size is within the margin. Agreement between methods doesn't show that they're right.", "quantities": [{"quantity": "free electrons for each dopant, with holes negative", "methods_and_checks": ["Plane-wave PAW calculations in VASP 6.6.1 (our patched build) of ordered supercells with the undoped lattice, on r²SCAN's structures (with rVV10 in a layered host), with no spin–orbit coupling. Our own script unfolds their bands onto the host's."], "members": [{"member": "Be", "note": "It takes the site Si 2b, beside 4 C (hexagonal). Another site or form lies close, and the other methods might prefer it. In HSE06, r²SCAN, TASK and LAK its carriers are neither clearly free nor clearly bound. In HSE06, r²SCAN, TASK and LAK a band edge isn't well defined."}, {"member": "B", "note": "It takes the site Si 2b, beside 4 C (hexagonal). Another site or form lies close, and the other methods might prefer it. In HSE06, r²SCAN, TASK and LAK its effect on the Fermi level is uncertain.", "HSE06": -1.0, "r²SCAN": -1.0, "TASK": -1.0, "LAK": -1.0}, {"member": "N", "note": "It takes the site Si 2a, beside 4 C (quasi-cubic). It lowers its site's symmetry to the point group m. Another site or form lies close, and the other methods might prefer it. In HSE06, r²SCAN, TASK and LAK it has a moment. In HSE06, r²SCAN, TASK and LAK a band edge isn't well defined.", "HSE06": 0.0, "r²SCAN": 0.0, "TASK": 0.0, "LAK": 0.0}, {"member": "O", "note": "It takes the site Si 2a, beside 4 C (quasi-cubic). It lowers its site's symmetry to the point group m. The dopant's neighbours lie only 1.75 Å from the next dopant's, so this structure and its levels may be peculiar to this array. Another site or form lies close, and the other methods might prefer it. In HSE06, r²SCAN, TASK and LAK a band edge isn't well defined.", "HSE06": 0.0, "r²SCAN": 0.0, "TASK": 0.0, "LAK": 0.0}, {"member": "Mg", "note": "It takes the site Si 2a, beside 4 C (quasi-cubic). Another site or form lies close, and the other methods might prefer it. In HSE06, r²SCAN, TASK and LAK it has a moment. In HSE06, r²SCAN, TASK and LAK a band edge isn't well defined.", "HSE06": 0.0, "r²SCAN": 0.0, "TASK": 0.0, "LAK": 0.0}, {"member": "Al", "note": "It takes the site Si 2b, beside 4 C (hexagonal). Another site or form lies close, and the other methods might prefer it. In HSE06, r²SCAN, TASK and LAK its effect on the Fermi level is uncertain. In HSE06, r²SCAN, TASK and LAK it mixes so much with the band that its mass is rough.", "HSE06": -1.0, "r²SCAN": -1.0, "TASK": -1.0, "LAK": -1.0}, {"member": "P", "note": "It takes the site Si 2a, beside 4 C (quasi-cubic). Another site or form lies close, and the other methods might prefer it. In HSE06, r²SCAN, TASK and LAK its effect on the Fermi level is uncertain.", "HSE06": 1.0, "r²SCAN": 1.0, "TASK": 1.0, "LAK": 1.0}, {"member": "S", "note": "It takes the site Si 2a, beside 4 C (quasi-cubic). It lowers its site's symmetry to the point group m. In HSE06, r²SCAN, TASK and LAK other states lie between the host's edges, so the cell's own gap is narrower.", "HSE06": 0.0, "r²SCAN": 0.0, "TASK": 0.0, "LAK": 0.0}, {"member": "Ti", "note": "It takes the site Si 2a, beside 4 C (quasi-cubic). Another site or form lies close, and the other methods might prefer it. In LAK a band edge isn't well defined. In HSE06, r²SCAN and TASK other states lie between the host's edges, so the cell's own gap is narrower.", "HSE06": 0.0, "r²SCAN": 0.0, "TASK": 0.0, "LAK": 0.0}, {"member": "V", "note": "It takes the site Si 2a, beside 4 C (quasi-cubic). In HSE06, r²SCAN, TASK and LAK it has a moment.", "HSE06": 0.0, "r²SCAN": 0.0, "TASK": 0.0, "LAK": 0.0}, {"member": "Mn", "note": "It takes the site Si 2a, beside 4 C (quasi-cubic). Another site or form lies close, and the other methods might prefer it. In HSE06, r²SCAN, TASK and LAK it has a moment. In HSE06, r²SCAN, TASK and LAK a band edge isn't well defined.", "HSE06": 0.0, "r²SCAN": 0.0, "TASK": 0.0, "LAK": 0.0}, {"member": "Zn", "note": "It takes the site Si 2b, beside 4 C (hexagonal). Another site or form lies close, and the other methods might prefer it. In HSE06, r²SCAN, TASK and LAK its carriers are neither clearly free nor clearly bound. In HSE06, r²SCAN, TASK and LAK a band edge isn't well defined."}, {"member": "Ga", "note": "It takes the site Si 2b, beside 4 C (hexagonal). Another site or form lies close, and the other methods might prefer it. In HSE06 it has a moment. In HSE06, r²SCAN, TASK and LAK its carriers are neither clearly free nor clearly bound. In HSE06, r²SCAN, TASK and LAK a band edge isn't well defined."}, {"member": "Ge", "note": "It takes the site Si 2b, beside 4 C (hexagonal). Another site or form lies close, and the other methods might prefer it. In HSE06, r²SCAN, TASK and LAK other states lie between the host's edges, so the cell's own gap is narrower.", "HSE06": 0.0, "r²SCAN": 0.0, "TASK": 0.0, "LAK": 0.0}, {"member": "As", "note": "It takes the site Si 2a, beside 4 C (quasi-cubic). Another site or form lies close, and the other methods might prefer it. In HSE06, r²SCAN, TASK and LAK its effect on the Fermi level is uncertain.", "HSE06": 1.0, "r²SCAN": 1.0, "TASK": 1.0, "LAK": 1.0}, {"member": "Se", "note": "It takes the site Si 2a, beside 4 C (quasi-cubic). It lowers its site's symmetry to the point group m. Another site or form lies close, and the other methods might prefer it. In HSE06, r²SCAN, TASK and LAK a band edge isn't well defined.", "HSE06": 0.0, "r²SCAN": 0.0, "TASK": 0.0, "LAK": 0.0}, {"member": "Cd", "note": "It takes the site Si 2b, beside 4 C (hexagonal). Another site or form lies close, and the other methods might prefer it. In HSE06, r²SCAN, TASK and LAK a band edge isn't well defined.", "HSE06": 0.0, "r²SCAN": 0.0, "TASK": 0.0, "LAK": 0.0}, {"member": "In", "note": "It takes the site Si 2b, beside 4 C (hexagonal). Another site or form lies close, and the other methods might prefer it. In HSE06 and LAK it has a moment. In HSE06, r²SCAN, TASK and LAK its carriers are neither clearly free nor clearly bound. In HSE06, r²SCAN, TASK and LAK a band edge isn't well defined."}, {"member": "Sn", "note": "It takes the site Si 2b, beside 4 C (hexagonal). Another site or form lies close, and the other methods might prefer it. In HSE06, r²SCAN, TASK and LAK other states lie between the host's edges, so the cell's own gap is narrower.", "HSE06": 0.0, "r²SCAN": 0.0, "TASK": 0.0, "LAK": 0.0}, {"member": "Sb", "note": "It takes the site Si 2a, beside 4 C (quasi-cubic). Another site or form lies close, and the other methods might prefer it. In HSE06, r²SCAN, TASK and LAK its effect on the Fermi level is uncertain.", "HSE06": 1.0, "r²SCAN": 1.0, "TASK": 1.0, "LAK": 1.0}, {"member": "Te", "note": "It takes the site Si 2a, beside 4 C (quasi-cubic). It lowers its site's symmetry to the point group m. In HSE06, r²SCAN, TASK and LAK its carriers are neither clearly free nor clearly bound. In HSE06, r²SCAN, TASK and LAK a band edge isn't well defined."}, {"member": "Tl", "note": "It takes the site Si 2b, beside 4 C (hexagonal). Another site or form lies close, and the other methods might prefer it. In HSE06 it has a moment. In r²SCAN, TASK and LAK its carriers are neither clearly free nor clearly bound. In HSE06, r²SCAN, TASK and LAK a band edge isn't well defined.", "HSE06": 0.0}, {"member": "Pb", "note": "It takes the site Si 2b, beside 4 C (hexagonal). Another site or form lies close, and the other methods might prefer it. In HSE06, r²SCAN, TASK and LAK a band edge isn't well defined.", "HSE06": 0.0, "r²SCAN": 0.0, "TASK": 0.0, "LAK": 0.0}, {"member": "Bi", "note": "It takes the site Si 2a, beside 4 C (quasi-cubic). Another site or form lies close, and the other methods might prefer it. In r²SCAN, TASK and LAK its carriers are neither clearly free nor clearly bound. In HSE06, r²SCAN, TASK and LAK a band edge isn't well defined.", "HSE06": 1.0}], "agreement": {"margin": 0.15, "all methods": {"on_each_member's_sign": {"agree": 5, "disagree": 0, "too_close_to_tell": 12}, "on_each_pair's_order": {"agree": 66, "disagree": 0, "too_close_to_tell": 70}}, "r²SCAN against HSE06": {"on_each_member's_sign": {"agree": 5, "disagree": 0, "too_close_to_tell": 12}, "on_each_pair's_order": {"agree": 66, "disagree": 0, "too_close_to_tell": 70}, "mean_difference": 0.0, "mean_absolute_difference_as_percent_of_the_mean_size": 0.0, "mean_absolute_difference_in_changes_between_members_as_percent_of_their_mean_size": 0.0}, "TASK against HSE06": {"on_each_member's_sign": {"agree": 5, "disagree": 0, "too_close_to_tell": 12}, "on_each_pair's_order": {"agree": 66, "disagree": 0, "too_close_to_tell": 70}, "mean_difference": 0.0, "mean_absolute_difference_as_percent_of_the_mean_size": 0.0, "mean_absolute_difference_in_changes_between_members_as_percent_of_their_mean_size": 0.0}, "LAK against HSE06": {"on_each_member's_sign": {"agree": 5, "disagree": 0, "too_close_to_tell": 12}, "on_each_pair's_order": {"agree": 66, "disagree": 0, "too_close_to_tell": 70}, "mean_difference": 0.0, "mean_absolute_difference_as_percent_of_the_mean_size": 0.0, "mean_absolute_difference_in_changes_between_members_as_percent_of_their_mean_size": 0.0}}}, {"quantity": "the gap between the cell's own filled and empty bands, at the undoped lattice, in eV", "methods_and_checks": ["Plane-wave PAW calculations in VASP 6.6.1 (our patched build) of ordered supercells with the undoped lattice, on r²SCAN's structures (with rVV10 in a layered host), with no spin–orbit coupling. Our own script unfolds their bands onto the host's. It's over the k-points that were run, and counts the dopant's own bands. It's negative where they overlap, and isn't given where the carriers are clearly free or a band is partly filled."], "members": [{"member": "Be", "note": "It takes the site Si 2b, beside 4 C (hexagonal). Another site or form lies close, and the other methods might prefer it. In HSE06, r²SCAN, TASK and LAK its carriers are neither clearly free nor clearly bound. In HSE06, r²SCAN, TASK and LAK a band edge isn't well defined."}, {"member": "B", "note": "It takes the site Si 2b, beside 4 C (hexagonal). Another site or form lies close, and the other methods might prefer it. In HSE06, r²SCAN, TASK and LAK its effect on the Fermi level is uncertain."}, {"member": "N", "note": "It takes the site Si 2a, beside 4 C (quasi-cubic). It lowers its site's symmetry to the point group m. Another site or form lies close, and the other methods might prefer it. In HSE06, r²SCAN, TASK and LAK it has a moment. In HSE06, r²SCAN, TASK and LAK a band edge isn't well defined.", "HSE06": 0.745, "r²SCAN": 0.29, "TASK": 0.321, "LAK": 0.26}, {"member": "O", "note": "It takes the site Si 2a, beside 4 C (quasi-cubic). It lowers its site's symmetry to the point group m. The dopant's neighbours lie only 1.75 Å from the next dopant's, so this structure and its levels may be peculiar to this array. Another site or form lies close, and the other methods might prefer it. In HSE06, r²SCAN, TASK and LAK a band edge isn't well defined.", "HSE06": 2.781, "r²SCAN": 2.103, "TASK": 2.406, "LAK": 2.473}, {"member": "Mg", "note": "It takes the site Si 2a, beside 4 C (quasi-cubic). Another site or form lies close, and the other methods might prefer it. In HSE06, r²SCAN, TASK and LAK it has a moment. In HSE06, r²SCAN, TASK and LAK a band edge isn't well defined.", "HSE06": 0.33, "r²SCAN": 0.025, "TASK": 0.008, "LAK": 0.05}, {"member": "Al", "note": "It takes the site Si 2b, beside 4 C (hexagonal). Another site or form lies close, and the other methods might prefer it. In HSE06, r²SCAN, TASK and LAK its effect on the Fermi level is uncertain. In HSE06, r²SCAN, TASK and LAK it mixes so much with the band that its mass is rough."}, {"member": "P", "note": "It takes the site Si 2a, beside 4 C (quasi-cubic). Another site or form lies close, and the other methods might prefer it. In HSE06, r²SCAN, TASK and LAK its effect on the Fermi level is uncertain."}, {"member": "S", "note": "It takes the site Si 2a, beside 4 C (quasi-cubic). It lowers its site's symmetry to the point group m. In HSE06, r²SCAN, TASK and LAK other states lie between the host's edges, so the cell's own gap is narrower.", "HSE06": 0.808, "r²SCAN": 0.393, "TASK": 0.596, "LAK": 0.65}, {"member": "Ti", "note": "It takes the site Si 2a, beside 4 C (quasi-cubic). Another site or form lies close, and the other methods might prefer it. In LAK a band edge isn't well defined. In HSE06, r²SCAN and TASK other states lie between the host's edges, so the cell's own gap is narrower.", "HSE06": 3.176, "r²SCAN": 2.601, "TASK": 2.964, "LAK": 2.948}, {"member": "V", "note": "It takes the site Si 2a, beside 4 C (quasi-cubic). In HSE06, r²SCAN, TASK and LAK it has a moment."}, {"member": "Mn", "note": "It takes the site Si 2a, beside 4 C (quasi-cubic). Another site or form lies close, and the other methods might prefer it. In HSE06, r²SCAN, TASK and LAK it has a moment. In HSE06, r²SCAN, TASK and LAK a band edge isn't well defined.", "r²SCAN": -0.391, "TASK": -0.388, "LAK": -0.395}, {"member": "Zn", "note": "It takes the site Si 2b, beside 4 C (hexagonal). Another site or form lies close, and the other methods might prefer it. In HSE06, r²SCAN, TASK and LAK its carriers are neither clearly free nor clearly bound. In HSE06, r²SCAN, TASK and LAK a band edge isn't well defined."}, {"member": "Ga", "note": "It takes the site Si 2b, beside 4 C (hexagonal). Another site or form lies close, and the other methods might prefer it. In HSE06 it has a moment. In HSE06, r²SCAN, TASK and LAK its carriers are neither clearly free nor clearly bound. In HSE06, r²SCAN, TASK and LAK a band edge isn't well defined."}, {"member": "Ge", "note": "It takes the site Si 2b, beside 4 C (hexagonal). Another site or form lies close, and the other methods might prefer it. In HSE06, r²SCAN, TASK and LAK other states lie between the host's edges, so the cell's own gap is narrower.", "HSE06": 3.101, "r²SCAN": 2.572, "TASK": 2.928, "LAK": 2.968}, {"member": "As", "note": "It takes the site Si 2a, beside 4 C (quasi-cubic). Another site or form lies close, and the other methods might prefer it. In HSE06, r²SCAN, TASK and LAK its effect on the Fermi level is uncertain."}, {"member": "Se", "note": "It takes the site Si 2a, beside 4 C (quasi-cubic). It lowers its site's symmetry to the point group m. Another site or form lies close, and the other methods might prefer it. In HSE06, r²SCAN, TASK and LAK a band edge isn't well defined.", "HSE06": 0.521, "r²SCAN": 0.14, "TASK": 0.298, "LAK": 0.279}, {"member": "Cd", "note": "It takes the site Si 2b, beside 4 C (hexagonal). Another site or form lies close, and the other methods might prefer it. In HSE06, r²SCAN, TASK and LAK a band edge isn't well defined."}, {"member": "In", "note": "It takes the site Si 2b, beside 4 C (hexagonal). Another site or form lies close, and the other methods might prefer it. In HSE06 and LAK it has a moment. In HSE06, r²SCAN, TASK and LAK its carriers are neither clearly free nor clearly bound. In HSE06, r²SCAN, TASK and LAK a band edge isn't well defined."}, {"member": "Sn", "note": "It takes the site Si 2b, beside 4 C (hexagonal). Another site or form lies close, and the other methods might prefer it. In HSE06, r²SCAN, TASK and LAK other states lie between the host's edges, so the cell's own gap is narrower.", "HSE06": 2.901, "r²SCAN": 2.376, "TASK": 2.73, "LAK": 2.734}, {"member": "Sb", "note": "It takes the site Si 2a, beside 4 C (quasi-cubic). Another site or form lies close, and the other methods might prefer it. In HSE06, r²SCAN, TASK and LAK its effect on the Fermi level is uncertain."}, {"member": "Te", "note": "It takes the site Si 2a, beside 4 C (quasi-cubic). It lowers its site's symmetry to the point group m. In HSE06, r²SCAN, TASK and LAK its carriers are neither clearly free nor clearly bound. In HSE06, r²SCAN, TASK and LAK a band edge isn't well defined.", "HSE06": -0.25, "TASK": -0.522, "LAK": -0.44}, {"member": "Tl", "note": "It takes the site Si 2b, beside 4 C (hexagonal). Another site or form lies close, and the other methods might prefer it. In HSE06 it has a moment. In r²SCAN, TASK and LAK its carriers are neither clearly free nor clearly bound. In HSE06, r²SCAN, TASK and LAK a band edge isn't well defined."}, {"member": "Pb", "note": "It takes the site Si 2b, beside 4 C (hexagonal). Another site or form lies close, and the other methods might prefer it. In HSE06, r²SCAN, TASK and LAK a band edge isn't well defined.", "HSE06": 2.655, "r²SCAN": 2.15, "TASK": 2.493, "LAK": 2.467}, {"member": "Bi", "note": "It takes the site Si 2a, beside 4 C (quasi-cubic). Another site or form lies close, and the other methods might prefer it. In r²SCAN, TASK and LAK its carriers are neither clearly free nor clearly bound. In HSE06, r²SCAN, TASK and LAK a band edge isn't well defined."}], "agreement": {"margin": 0.01, "all methods": {"on_each_member's_sign": {"agree": 10, "disagree": 0, "too_close_to_tell": 1}, "on_each_pair's_order": {"agree": 52, "disagree": 3}}, "LAK against TASK": {"on_each_member's_sign": {"agree": 10, "disagree": 0, "too_close_to_tell": 1}, "on_each_pair's_order": {"agree": 52, "disagree": 2, "too_close_to_tell": 1}, "mean_difference": 0.0145, "mean_absolute_difference_as_percent_of_the_mean_size": 2.7, "mean_absolute_difference_in_changes_between_members_as_percent_of_their_mean_size": 3.2}, "HSE06 against TASK": {"on_each_member's_sign": {"agree": 9, "disagree": 0, "too_close_to_tell": 1}, "on_each_pair's_order": {"agree": 44, "disagree": 1}, "mean_difference": 0.255, "mean_absolute_difference_as_percent_of_the_mean_size": 16.7, "mean_absolute_difference_in_changes_between_members_as_percent_of_their_mean_size": 6.5}, "r²SCAN against TASK": {"on_each_member's_sign": {"agree": 9, "disagree": 0, "too_close_to_tell": 1}, "on_each_pair's_order": {"agree": 45, "disagree": 0}, "mean_difference": -0.21, "mean_absolute_difference_as_percent_of_the_mean_size": 14.1, "mean_absolute_difference_in_changes_between_members_as_percent_of_their_mean_size": 11.5}}}, {"quantity": "the change in the gap between the host's band edges, at the undoped lattice, in eV", "methods_and_checks": ["Plane-wave PAW calculations in VASP 6.6.1 (our patched build) of ordered supercells with the undoped lattice, on r²SCAN's structures (with rVV10 in a layered host), with no spin–orbit coupling. Our own script unfolds their bands onto the host's. None of these functionals has the carriers' dynamical screening, which narrows a real doped crystal's gap, and only the hybrid has part of their exchange. The gap's narrowing by carriers missed our check: for Si in β-Ga₂O₃ and Zn in GaAs, HSE06 gave only about 12% of that inferred from measurements, and the meta-GGAs about 5%. For 11 isovalent dopants in tetrahedral hosts and In₂O₃, HSE06's change of gap, with the lattice free, always had the measured sign, and a median error of 0.02 eV, or 18% (15 to 34% in the meta-GGAs). It missed our check on the differences between one host's dopants. The array's shape matters. For 147 dopants in two shapes of cell, scaled to one concentration, r²SCAN's change of gap differed by a median of 0.012 eV (28% of it), and for one in ten by over 0.04 eV, or more than its own size. The edges are the host's own, at Γ and at M, and each is the mean of any states that the dopant splits, at one k-point of the cell. Its own states, a split-off one or another valley may lie further into the gap."], "members": [{"member": "Be", "note": "It takes the site Si 2b, beside 4 C (hexagonal). Another site or form lies close, and the other methods might prefer it. In HSE06, r²SCAN, TASK and LAK its carriers are neither clearly free nor clearly bound. In HSE06, r²SCAN, TASK and LAK a band edge isn't well defined."}, {"member": "B", "note": "It takes the site Si 2b, beside 4 C (hexagonal). Another site or form lies close, and the other methods might prefer it. In HSE06, r²SCAN, TASK and LAK its effect on the Fermi level is uncertain.", "HSE06": -0.206, "r²SCAN": -0.079, "TASK": -0.097, "LAK": -0.09}, {"member": "N", "note": "It takes the site Si 2a, beside 4 C (quasi-cubic). It lowers its site's symmetry to the point group m. Another site or form lies close, and the other methods might prefer it. In HSE06, r²SCAN, TASK and LAK it has a moment. In HSE06, r²SCAN, TASK and LAK a band edge isn't well defined."}, {"member": "O", "note": "It takes the site Si 2a, beside 4 C (quasi-cubic). It lowers its site's symmetry to the point group m. The dopant's neighbours lie only 1.75 Å from the next dopant's, so this structure and its levels may be peculiar to this array. Another site or form lies close, and the other methods might prefer it. In HSE06, r²SCAN, TASK and LAK a band edge isn't well defined."}, {"member": "Mg", "note": "It takes the site Si 2a, beside 4 C (quasi-cubic). Another site or form lies close, and the other methods might prefer it. In HSE06, r²SCAN, TASK and LAK it has a moment. In HSE06, r²SCAN, TASK and LAK a band edge isn't well defined."}, {"member": "Al", "note": "It takes the site Si 2b, beside 4 C (hexagonal). Another site or form lies close, and the other methods might prefer it. In HSE06, r²SCAN, TASK and LAK its effect on the Fermi level is uncertain. In HSE06, r²SCAN, TASK and LAK it mixes so much with the band that its mass is rough.", "HSE06": -0.219, "r²SCAN": -0.08, "TASK": -0.078, "LAK": -0.094}, {"member": "P", "note": "It takes the site Si 2a, beside 4 C (quasi-cubic). Another site or form lies close, and the other methods might prefer it. In HSE06, r²SCAN, TASK and LAK its effect on the Fermi level is uncertain.", "HSE06": -0.101, "r²SCAN": -0.046, "TASK": -0.094, "LAK": -0.089}, {"member": "S", "note": "It takes the site Si 2a, beside 4 C (quasi-cubic). It lowers its site's symmetry to the point group m. In HSE06, r²SCAN, TASK and LAK other states lie between the host's edges, so the cell's own gap is narrower.", "HSE06": -0.049, "r²SCAN": -0.063, "TASK": -0.089, "LAK": -0.103}, {"member": "Ti", "note": "It takes the site Si 2a, beside 4 C (quasi-cubic). Another site or form lies close, and the other methods might prefer it. In LAK a band edge isn't well defined. In HSE06, r²SCAN and TASK other states lie between the host's edges, so the cell's own gap is narrower.", "HSE06": 0.095, "r²SCAN": 0.08, "TASK": 0.073}, {"member": "V", "note": "It takes the site Si 2a, beside 4 C (quasi-cubic). In HSE06, r²SCAN, TASK and LAK it has a moment.", "HSE06": 0.112, "r²SCAN": 0.099, "TASK": 0.095, "LAK": 0.061}, {"member": "Mn", "note": "It takes the site Si 2a, beside 4 C (quasi-cubic). Another site or form lies close, and the other methods might prefer it. In HSE06, r²SCAN, TASK and LAK it has a moment. In HSE06, r²SCAN, TASK and LAK a band edge isn't well defined."}, {"member": "Zn", "note": "It takes the site Si 2b, beside 4 C (hexagonal). Another site or form lies close, and the other methods might prefer it. In HSE06, r²SCAN, TASK and LAK its carriers are neither clearly free nor clearly bound. In HSE06, r²SCAN, TASK and LAK a band edge isn't well defined."}, {"member": "Ga", "note": "It takes the site Si 2b, beside 4 C (hexagonal). Another site or form lies close, and the other methods might prefer it. In HSE06 it has a moment. In HSE06, r²SCAN, TASK and LAK its carriers are neither clearly free nor clearly bound. In HSE06, r²SCAN, TASK and LAK a band edge isn't well defined."}, {"member": "Ge", "note": "It takes the site Si 2b, beside 4 C (hexagonal). Another site or form lies close, and the other methods might prefer it. In HSE06, r²SCAN, TASK and LAK other states lie between the host's edges, so the cell's own gap is narrower.", "HSE06": 0.035, "r²SCAN": 0.035, "TASK": 0.036, "LAK": 0.03}, {"member": "As", "note": "It takes the site Si 2a, beside 4 C (quasi-cubic). Another site or form lies close, and the other methods might prefer it. In HSE06, r²SCAN, TASK and LAK its effect on the Fermi level is uncertain.", "HSE06": -0.117, "r²SCAN": -0.059, "TASK": -0.102, "LAK": -0.101}, {"member": "Se", "note": "It takes the site Si 2a, beside 4 C (quasi-cubic). It lowers its site's symmetry to the point group m. Another site or form lies close, and the other methods might prefer it. In HSE06, r²SCAN, TASK and LAK a band edge isn't well defined."}, {"member": "Cd", "note": "It takes the site Si 2b, beside 4 C (hexagonal). Another site or form lies close, and the other methods might prefer it. In HSE06, r²SCAN, TASK and LAK a band edge isn't well defined."}, {"member": "In", "note": "It takes the site Si 2b, beside 4 C (hexagonal). Another site or form lies close, and the other methods might prefer it. In HSE06 and LAK it has a moment. In HSE06, r²SCAN, TASK and LAK its carriers are neither clearly free nor clearly bound. In HSE06, r²SCAN, TASK and LAK a band edge isn't well defined."}, {"member": "Sn", "note": "It takes the site Si 2b, beside 4 C (hexagonal). Another site or form lies close, and the other methods might prefer it. In HSE06, r²SCAN, TASK and LAK other states lie between the host's edges, so the cell's own gap is narrower.", "HSE06": -0.064, "r²SCAN": -0.058, "TASK": -0.064, "LAK": -0.113}, {"member": "Sb", "note": "It takes the site Si 2a, beside 4 C (quasi-cubic). Another site or form lies close, and the other methods might prefer it. In HSE06, r²SCAN, TASK and LAK its effect on the Fermi level is uncertain.", "HSE06": -0.172, "r²SCAN": -0.111, "TASK": -0.165, "LAK": -0.175}, {"member": "Te", "note": "It takes the site Si 2a, beside 4 C (quasi-cubic). It lowers its site's symmetry to the point group m. In HSE06, r²SCAN, TASK and LAK its carriers are neither clearly free nor clearly bound. In HSE06, r²SCAN, TASK and LAK a band edge isn't well defined."}, {"member": "Tl", "note": "It takes the site Si 2b, beside 4 C (hexagonal). Another site or form lies close, and the other methods might prefer it. In HSE06 it has a moment. In r²SCAN, TASK and LAK its carriers are neither clearly free nor clearly bound. In HSE06, r²SCAN, TASK and LAK a band edge isn't well defined."}, {"member": "Pb", "note": "It takes the site Si 2b, beside 4 C (hexagonal). Another site or form lies close, and the other methods might prefer it. In HSE06, r²SCAN, TASK and LAK a band edge isn't well defined."}, {"member": "Bi", "note": "It takes the site Si 2a, beside 4 C (quasi-cubic). Another site or form lies close, and the other methods might prefer it. In r²SCAN, TASK and LAK its carriers are neither clearly free nor clearly bound. In HSE06, r²SCAN, TASK and LAK a band edge isn't well defined."}], "agreement": {"margin": 0.01, "all methods": {"on_each_member's_sign": {"agree": 10, "disagree": 0}, "on_each_pair's_order": {"agree": 28, "disagree": 14, "too_close_to_tell": 3}}, "r²SCAN against HSE06": {"on_each_member's_sign": {"agree": 10, "disagree": 0}, "on_each_pair's_order": {"agree": 37, "disagree": 4, "too_close_to_tell": 4}, "mean_difference": 0.0404, "mean_absolute_difference_as_percent_of_the_mean_size": 41.7, "mean_absolute_difference_in_changes_between_members_as_percent_of_their_mean_size": 46.6}, "TASK against HSE06": {"on_each_member's_sign": {"agree": 10, "disagree": 0}, "on_each_pair's_order": {"agree": 33, "disagree": 7, "too_close_to_tell": 5}, "mean_difference": 0.0201, "mean_absolute_difference_as_percent_of_the_mean_size": 30.7, "mean_absolute_difference_in_changes_between_members_as_percent_of_their_mean_size": 43.0}, "LAK against HSE06": {"on_each_member's_sign": {"agree": 9, "disagree": 0}, "on_each_pair's_order": {"agree": 20, "disagree": 9, "too_close_to_tell": 7}, "mean_difference": 0.0119, "mean_absolute_difference_as_percent_of_the_mean_size": 40.1, "mean_absolute_difference_in_changes_between_members_as_percent_of_their_mean_size": 58.1}}}, {"quantity": "the change in the gap once the lattice is free, in eV", "methods_and_checks": ["Plane-wave PAW calculations in VASP 6.6.1 (our patched build) of ordered supercells with the undoped lattice, on r²SCAN's structures (with rVV10 in a layered host), with no spin–orbit coupling. Our own script unfolds their bands onto the host's. None of these functionals has the carriers' dynamical screening, which narrows a real doped crystal's gap, and only the hybrid has part of their exchange. The gap's narrowing by carriers missed our check: for Si in β-Ga₂O₃ and Zn in GaAs, HSE06 gave only about 12% of that inferred from measurements, and the meta-GGAs about 5%. For 11 isovalent dopants in tetrahedral hosts and In₂O₃, HSE06's change of gap, with the lattice free, always had the measured sign, and a median error of 0.02 eV, or 18% (15 to 34% in the meta-GGAs). It missed our check on the differences between one host's dopants. The array's shape matters. For 147 dopants in two shapes of cell, scaled to one concentration, r²SCAN's change of gap differed by a median of 0.012 eV (28% of it), and for one in ten by over 0.04 eV, or more than its own size. The edges are the host's own, at Γ and at M, and each is the mean of any states that the dopant splits, at one k-point of the cell. Its own states, a split-off one or another valley may lie further into the gap. To that is added the undoped host's change of gap, in r²SCAN, under the strain that would free the doped cell."], "members": [{"member": "Be", "note": "It takes the site Si 2b, beside 4 C (hexagonal). Another site or form lies close, and the other methods might prefer it. In HSE06, r²SCAN, TASK and LAK its carriers are neither clearly free nor clearly bound. In HSE06, r²SCAN, TASK and LAK a band edge isn't well defined."}, {"member": "B", "note": "It takes the site Si 2b, beside 4 C (hexagonal). Another site or form lies close, and the other methods might prefer it. In HSE06, r²SCAN, TASK and LAK its effect on the Fermi level is uncertain.", "HSE06": -0.201, "r²SCAN": -0.073, "TASK": -0.092, "LAK": -0.085}, {"member": "N", "note": "It takes the site Si 2a, beside 4 C (quasi-cubic). It lowers its site's symmetry to the point group m. Another site or form lies close, and the other methods might prefer it. In HSE06, r²SCAN, TASK and LAK it has a moment. In HSE06, r²SCAN, TASK and LAK a band edge isn't well defined."}, {"member": "O", "note": "It takes the site Si 2a, beside 4 C (quasi-cubic). It lowers its site's symmetry to the point group m. The dopant's neighbours lie only 1.75 Å from the next dopant's, so this structure and its levels may be peculiar to this array. Another site or form lies close, and the other methods might prefer it. In HSE06, r²SCAN, TASK and LAK a band edge isn't well defined."}, {"member": "Mg", "note": "It takes the site Si 2a, beside 4 C (quasi-cubic). Another site or form lies close, and the other methods might prefer it. In HSE06, r²SCAN, TASK and LAK it has a moment. In HSE06, r²SCAN, TASK and LAK a band edge isn't well defined."}, {"member": "Al", "note": "It takes the site Si 2b, beside 4 C (hexagonal). Another site or form lies close, and the other methods might prefer it. In HSE06, r²SCAN, TASK and LAK its effect on the Fermi level is uncertain. In HSE06, r²SCAN, TASK and LAK it mixes so much with the band that its mass is rough.", "HSE06": -0.238, "r²SCAN": -0.099, "TASK": -0.097, "LAK": -0.113}, {"member": "P", "note": "It takes the site Si 2a, beside 4 C (quasi-cubic). Another site or form lies close, and the other methods might prefer it. In HSE06, r²SCAN, TASK and LAK its effect on the Fermi level is uncertain.", "HSE06": -0.091, "r²SCAN": -0.035, "TASK": -0.084, "LAK": -0.079}, {"member": "S", "note": "It takes the site Si 2a, beside 4 C (quasi-cubic). It lowers its site's symmetry to the point group m. In HSE06, r²SCAN, TASK and LAK other states lie between the host's edges, so the cell's own gap is narrower.", "HSE06": -0.039, "r²SCAN": -0.053, "TASK": -0.079, "LAK": -0.093}, {"member": "Ti", "note": "It takes the site Si 2a, beside 4 C (quasi-cubic). Another site or form lies close, and the other methods might prefer it. In LAK a band edge isn't well defined. In HSE06, r²SCAN and TASK other states lie between the host's edges, so the cell's own gap is narrower.", "HSE06": 0.097, "r²SCAN": 0.081, "TASK": 0.074}, {"member": "V", "note": "It takes the site Si 2a, beside 4 C (quasi-cubic). In HSE06, r²SCAN, TASK and LAK it has a moment.", "HSE06": 0.111, "r²SCAN": 0.098, "TASK": 0.095, "LAK": 0.06}, {"member": "Mn", "note": "It takes the site Si 2a, beside 4 C (quasi-cubic). Another site or form lies close, and the other methods might prefer it. In HSE06, r²SCAN, TASK and LAK it has a moment. In HSE06, r²SCAN, TASK and LAK a band edge isn't well defined."}, {"member": "Zn", "note": "It takes the site Si 2b, beside 4 C (hexagonal). Another site or form lies close, and the other methods might prefer it. In HSE06, r²SCAN, TASK and LAK its carriers are neither clearly free nor clearly bound. In HSE06, r²SCAN, TASK and LAK a band edge isn't well defined."}, {"member": "Ga", "note": "It takes the site Si 2b, beside 4 C (hexagonal). Another site or form lies close, and the other methods might prefer it. In HSE06 it has a moment. In HSE06, r²SCAN, TASK and LAK its carriers are neither clearly free nor clearly bound. In HSE06, r²SCAN, TASK and LAK a band edge isn't well defined."}, {"member": "Ge", "note": "It takes the site Si 2b, beside 4 C (hexagonal). Another site or form lies close, and the other methods might prefer it. In HSE06, r²SCAN, TASK and LAK other states lie between the host's edges, so the cell's own gap is narrower.", "HSE06": 0.03, "r²SCAN": 0.031, "TASK": 0.032, "LAK": 0.026}, {"member": "As", "note": "It takes the site Si 2a, beside 4 C (quasi-cubic). Another site or form lies close, and the other methods might prefer it. In HSE06, r²SCAN, TASK and LAK its effect on the Fermi level is uncertain.", "HSE06": -0.116, "r²SCAN": -0.058, "TASK": -0.101, "LAK": -0.1}, {"member": "Se", "note": "It takes the site Si 2a, beside 4 C (quasi-cubic). It lowers its site's symmetry to the point group m. Another site or form lies close, and the other methods might prefer it. In HSE06, r²SCAN, TASK and LAK a band edge isn't well defined."}, {"member": "Cd", "note": "It takes the site Si 2b, beside 4 C (hexagonal). Another site or form lies close, and the other methods might prefer it. In HSE06, r²SCAN, TASK and LAK a band edge isn't well defined."}, {"member": "In", "note": "It takes the site Si 2b, beside 4 C (hexagonal). Another site or form lies close, and the other methods might prefer it. In HSE06 and LAK it has a moment. In HSE06, r²SCAN, TASK and LAK its carriers are neither clearly free nor clearly bound. In HSE06, r²SCAN, TASK and LAK a band edge isn't well defined."}, {"member": "Sn", "note": "It takes the site Si 2b, beside 4 C (hexagonal). Another site or form lies close, and the other methods might prefer it. In HSE06, r²SCAN, TASK and LAK other states lie between the host's edges, so the cell's own gap is narrower.", "HSE06": -0.08, "r²SCAN": -0.074, "TASK": -0.08, "LAK": -0.129}, {"member": "Sb", "note": "It takes the site Si 2a, beside 4 C (quasi-cubic). Another site or form lies close, and the other methods might prefer it. In HSE06, r²SCAN, TASK and LAK its effect on the Fermi level is uncertain.", "HSE06": -0.189, "r²SCAN": -0.127, "TASK": -0.181, "LAK": -0.192}, {"member": "Te", "note": "It takes the site Si 2a, beside 4 C (quasi-cubic). It lowers its site's symmetry to the point group m. In HSE06, r²SCAN, TASK and LAK its carriers are neither clearly free nor clearly bound. In HSE06, r²SCAN, TASK and LAK a band edge isn't well defined."}, {"member": "Tl", "note": "It takes the site Si 2b, beside 4 C (hexagonal). Another site or form lies close, and the other methods might prefer it. In HSE06 it has a moment. In r²SCAN, TASK and LAK its carriers are neither clearly free nor clearly bound. In HSE06, r²SCAN, TASK and LAK a band edge isn't well defined."}, {"member": "Pb", "note": "It takes the site Si 2b, beside 4 C (hexagonal). Another site or form lies close, and the other methods might prefer it. In HSE06, r²SCAN, TASK and LAK a band edge isn't well defined."}, {"member": "Bi", "note": "It takes the site Si 2a, beside 4 C (quasi-cubic). Another site or form lies close, and the other methods might prefer it. In r²SCAN, TASK and LAK its carriers are neither clearly free nor clearly bound. In HSE06, r²SCAN, TASK and LAK a band edge isn't well defined."}], "agreement": {"margin": 0.01, "all methods": {"on_each_member's_sign": {"agree": 10, "disagree": 0}, "on_each_pair's_order": {"agree": 31, "disagree": 8, "too_close_to_tell": 6}}, "r²SCAN against HSE06": {"on_each_member's_sign": {"agree": 10, "disagree": 0}, "on_each_pair's_order": {"agree": 38, "disagree": 5, "too_close_to_tell": 2}, "mean_difference": 0.0407, "mean_absolute_difference_as_percent_of_the_mean_size": 41.4, "mean_absolute_difference_in_changes_between_members_as_percent_of_their_mean_size": 45.5}, "TASK against HSE06": {"on_each_member's_sign": {"agree": 10, "disagree": 0}, "on_each_pair's_order": {"agree": 36, "disagree": 2, "too_close_to_tell": 7}, "mean_difference": 0.0203, "mean_absolute_difference_as_percent_of_the_mean_size": 30.3, "mean_absolute_difference_in_changes_between_members_as_percent_of_their_mean_size": 41.7}, "LAK against HSE06": {"on_each_member's_sign": {"agree": 9, "disagree": 0}, "on_each_pair's_order": {"agree": 25, "disagree": 8, "too_close_to_tell": 3}, "mean_difference": 0.012, "mean_absolute_difference_as_percent_of_the_mean_size": 39.3, "mean_absolute_difference_in_changes_between_members_as_percent_of_their_mean_size": 56.2}}}, {"quantity": "the lattice's mean linear strain over the dopants' density, in Å³", "methods_and_checks": ["r²SCAN in VASP 6.6.1 (our patched build): the stress of an ordered supercell, relaxed at the undoped lattice, over the host's stiffness. Against measured lattices, for 17 dopants in Si, Ge, diamond, GaAs, GaSb and two oxides, the median error in the strain over the dopants' density was 0.25 Å³, or 9%, with every sign right, which passed our check. In those oxides, Nb's in SrTiO₃ was 1% too large, and Sn's in In₂O₃ 37% too small. It has no layered host."], "members": [{"member": "Be", "note": "It takes the site Si 2b, beside 4 C (hexagonal). Another site or form lies close, and the other methods might prefer it. In HSE06, r²SCAN, TASK and LAK its carriers are neither clearly free nor clearly bound. In HSE06, r²SCAN, TASK and LAK a band edge isn't well defined.", "r²SCAN": -0.28}, {"member": "B", "note": "It takes the site Si 2b, beside 4 C (hexagonal). Another site or form lies close, and the other methods might prefer it. In HSE06, r²SCAN, TASK and LAK its effect on the Fermi level is uncertain.", "r²SCAN": -2.04}, {"member": "N", "note": "It takes the site Si 2a, beside 4 C (quasi-cubic). It lowers its site's symmetry to the point group m. Another site or form lies close, and the other methods might prefer it. In HSE06, r²SCAN, TASK and LAK it has a moment. In HSE06, r²SCAN, TASK and LAK a band edge isn't well defined.", "r²SCAN": -1.72}, {"member": "O", "note": "It takes the site Si 2a, beside 4 C (quasi-cubic). It lowers its site's symmetry to the point group m. The dopant's neighbours lie only 1.75 Å from the next dopant's, so this structure and its levels may be peculiar to this array. Another site or form lies close, and the other methods might prefer it. In HSE06, r²SCAN, TASK and LAK a band edge isn't well defined.", "r²SCAN": 0.15}, {"member": "Mg", "note": "It takes the site Si 2a, beside 4 C (quasi-cubic). Another site or form lies close, and the other methods might prefer it. In HSE06, r²SCAN, TASK and LAK it has a moment. In HSE06, r²SCAN, TASK and LAK a band edge isn't well defined.", "r²SCAN": 2.33}, {"member": "Al", "note": "It takes the site Si 2b, beside 4 C (hexagonal). Another site or form lies close, and the other methods might prefer it. In HSE06, r²SCAN, TASK and LAK its effect on the Fermi level is uncertain. In HSE06, r²SCAN, TASK and LAK it mixes so much with the band that its mass is rough.", "r²SCAN": 1.14}, {"member": "P", "note": "It takes the site Si 2a, beside 4 C (quasi-cubic). Another site or form lies close, and the other methods might prefer it. In HSE06, r²SCAN, TASK and LAK its effect on the Fermi level is uncertain.", "r²SCAN": -0.56}, {"member": "S", "note": "It takes the site Si 2a, beside 4 C (quasi-cubic). It lowers its site's symmetry to the point group m. In HSE06, r²SCAN, TASK and LAK other states lie between the host's edges, so the cell's own gap is narrower.", "r²SCAN": 1.27}, {"member": "Ti", "note": "It takes the site Si 2a, beside 4 C (quasi-cubic). Another site or form lies close, and the other methods might prefer it. In LAK a band edge isn't well defined. In HSE06, r²SCAN and TASK other states lie between the host's edges, so the cell's own gap is narrower.", "r²SCAN": 1.84}, {"member": "V", "note": "It takes the site Si 2a, beside 4 C (quasi-cubic). In HSE06, r²SCAN, TASK and LAK it has a moment.", "r²SCAN": 1.28}, {"member": "Mn", "note": "It takes the site Si 2a, beside 4 C (quasi-cubic). Another site or form lies close, and the other methods might prefer it. In HSE06, r²SCAN, TASK and LAK it has a moment. In HSE06, r²SCAN, TASK and LAK a band edge isn't well defined.", "r²SCAN": 0.99}, {"member": "Zn", "note": "It takes the site Si 2b, beside 4 C (hexagonal). Another site or form lies close, and the other methods might prefer it. In HSE06, r²SCAN, TASK and LAK its carriers are neither clearly free nor clearly bound. In HSE06, r²SCAN, TASK and LAK a band edge isn't well defined.", "r²SCAN": 1.43}, {"member": "Ga", "note": "It takes the site Si 2b, beside 4 C (hexagonal). Another site or form lies close, and the other methods might prefer it. In HSE06 it has a moment. In HSE06, r²SCAN, TASK and LAK its carriers are neither clearly free nor clearly bound. In HSE06, r²SCAN, TASK and LAK a band edge isn't well defined.", "r²SCAN": 1.38}, {"member": "Ge", "note": "It takes the site Si 2b, beside 4 C (hexagonal). Another site or form lies close, and the other methods might prefer it. In HSE06, r²SCAN, TASK and LAK other states lie between the host's edges, so the cell's own gap is narrower.", "r²SCAN": 1.03}, {"member": "As", "note": "It takes the site Si 2a, beside 4 C (quasi-cubic). Another site or form lies close, and the other methods might prefer it. In HSE06, r²SCAN, TASK and LAK its effect on the Fermi level is uncertain.", "r²SCAN": 1.07}, {"member": "Se", "note": "It takes the site Si 2a, beside 4 C (quasi-cubic). It lowers its site's symmetry to the point group m. Another site or form lies close, and the other methods might prefer it. In HSE06, r²SCAN, TASK and LAK a band edge isn't well defined.", "r²SCAN": 2.61}, {"member": "Cd", "note": "It takes the site Si 2b, beside 4 C (hexagonal). Another site or form lies close, and the other methods might prefer it. In HSE06, r²SCAN, TASK and LAK a band edge isn't well defined.", "r²SCAN": 3.32}, {"member": "In", "note": "It takes the site Si 2b, beside 4 C (hexagonal). Another site or form lies close, and the other methods might prefer it. In HSE06 and LAK it has a moment. In HSE06, r²SCAN, TASK and LAK its carriers are neither clearly free nor clearly bound. In HSE06, r²SCAN, TASK and LAK a band edge isn't well defined.", "r²SCAN": 3.53}, {"member": "Sn", "note": "It takes the site Si 2b, beside 4 C (hexagonal). Another site or form lies close, and the other methods might prefer it. In HSE06, r²SCAN, TASK and LAK other states lie between the host's edges, so the cell's own gap is narrower.", "r²SCAN": 3.44}, {"member": "Sb", "note": "It takes the site Si 2a, beside 4 C (quasi-cubic). Another site or form lies close, and the other methods might prefer it. In HSE06, r²SCAN, TASK and LAK its effect on the Fermi level is uncertain.", "r²SCAN": 3.37}, {"member": "Te", "note": "It takes the site Si 2a, beside 4 C (quasi-cubic). It lowers its site's symmetry to the point group m. In HSE06, r²SCAN, TASK and LAK its carriers are neither clearly free nor clearly bound. In HSE06, r²SCAN, TASK and LAK a band edge isn't well defined.", "r²SCAN": 3.82}, {"member": "Tl", "note": "It takes the site Si 2b, beside 4 C (hexagonal). Another site or form lies close, and the other methods might prefer it. In HSE06 it has a moment. In r²SCAN, TASK and LAK its carriers are neither clearly free nor clearly bound. In HSE06, r²SCAN, TASK and LAK a band edge isn't well defined.", "r²SCAN": 4.16}, {"member": "Pb", "note": "It takes the site Si 2b, beside 4 C (hexagonal). Another site or form lies close, and the other methods might prefer it. In HSE06, r²SCAN, TASK and LAK a band edge isn't well defined.", "r²SCAN": 4.44}, {"member": "Bi", "note": "It takes the site Si 2a, beside 4 C (quasi-cubic). Another site or form lies close, and the other methods might prefer it. In r²SCAN, TASK and LAK its carriers are neither clearly free nor clearly bound. In HSE06, r²SCAN, TASK and LAK a band edge isn't well defined.", "r²SCAN": 4.96}]}, {"quantity": "the Fermi level's depth into the valence band, in eV", "methods_and_checks": ["Plane-wave PAW calculations in VASP 6.6.1 (our patched build) of ordered supercells with the undoped lattice, on r²SCAN's structures (with rVV10 in a layered host), with no spin–orbit coupling. Our own script unfolds their bands onto the host's. The rise of the absorption edge, or of the Fermi level over the valence edge, missed our check: for 10 donors in oxides and GaN, HSE06's was always above the measured one, by a median of 0.24 eV, or 82%, and the meta-GGAs' by 0.23 to 0.29 eV. It had the right order in 39 of the 41 pairs of one lab's samples that differ by over 0.05 eV. Between two shapes of cell, for 120 donors and acceptors in r²SCAN, the dopant's effect on the Fermi level differed by a median of 0.006 eV (2% of its depth), and for one in ten by over 0.04 eV (9%). Its effect on the mass differed by under 4% of the mass for nine in ten."], "members": [{"member": "B", "note": "It takes the site Si 2b, beside 4 C (hexagonal). Another site or form lies close, and the other methods might prefer it. In HSE06, r²SCAN, TASK and LAK its effect on the Fermi level is uncertain.", "HSE06": 0.4, "TASK": 0.362, "LAK": 0.349}, {"member": "Al", "note": "It takes the site Si 2b, beside 4 C (hexagonal). Another site or form lies close, and the other methods might prefer it. In HSE06, r²SCAN, TASK and LAK its effect on the Fermi level is uncertain. In HSE06, r²SCAN, TASK and LAK it mixes so much with the band that its mass is rough.", "HSE06": 0.318, "TASK": 0.277, "LAK": 0.268}]}, {"quantity": "the holes' optical mass, in free electron masses", "methods_and_checks": ["Plane-wave PAW calculations in VASP 6.6.1 (our patched build) of ordered supercells with the undoped lattice, on r²SCAN's structures (with rVV10 in a layered host), with no spin–orbit coupling. Our own script unfolds their bands onto the host's. The masses missed our check against measured plasma energies: for 10 pairs of host and dopant, HSE06's median error was 32%, and the meta-GGAs' 19 to 34%. In HSE06, Mo in In₂O₃ got no mass, and counts as a miss. P in Ge was within 1%, Sn in In₂O₃ about 10% too light, C in GaAs 45% too heavy, and Nb in SrTiO₃ 65% too light. Two labs' masses for Al in ZnO themselves differ by a factor of 1.8. Between two shapes of cell, for 120 donors and acceptors in r²SCAN, the dopant's effect on the Fermi level differed by a median of 0.006 eV (2% of its depth), and for one in ten by over 0.04 eV (9%). Its effect on the mass differed by under 4% of the mass for nine in ten."], "members": [{"member": "B", "note": "It takes the site Si 2b, beside 4 C (hexagonal). Another site or form lies close, and the other methods might prefer it. In HSE06, r²SCAN, TASK and LAK its effect on the Fermi level is uncertain.", "HSE06": 1.03, "r²SCAN": 1.14, "TASK": 1.08, "LAK": 1.14}, {"member": "Al", "note": "It takes the site Si 2b, beside 4 C (hexagonal). Another site or form lies close, and the other methods might prefer it. In HSE06, r²SCAN, TASK and LAK its effect on the Fermi level is uncertain. In HSE06, r²SCAN, TASK and LAK it mixes so much with the band that its mass is rough.", "HSE06": 1.21, "r²SCAN": 1.37, "TASK": 1.31, "LAK": 1.38}], "agreement": {"margin": 0.1, "all methods": {"on_each_member's_sign": {"agree": 2, "disagree": 0}, "on_each_pair's_order": {"agree": 1, "disagree": 0}}, "r²SCAN against HSE06": {"on_each_member's_sign": {"agree": 2, "disagree": 0}, "on_each_pair's_order": {"agree": 1, "disagree": 0}, "mean_difference": 0.135, "mean_absolute_difference_as_percent_of_the_mean_size": 12.1, "mean_absolute_difference_in_changes_between_members_as_percent_of_their_mean_size": 27.8}, "TASK against HSE06": {"on_each_member's_sign": {"agree": 2, "disagree": 0}, "on_each_pair's_order": {"agree": 1, "disagree": 0}, "mean_difference": 0.075, "mean_absolute_difference_as_percent_of_the_mean_size": 6.7, "mean_absolute_difference_in_changes_between_members_as_percent_of_their_mean_size": 27.8}, "LAK against HSE06": {"on_each_member's_sign": {"agree": 2, "disagree": 0}, "on_each_pair's_order": {"agree": 1, "disagree": 0}, "mean_difference": 0.14, "mean_absolute_difference_as_percent_of_the_mean_size": 12.5, "mean_absolute_difference_in_changes_between_members_as_percent_of_their_mean_size": 33.3}}}, {"quantity": "the holes' optical mass over that of the undoped host's rigid bands with as many, less one, in %", "methods_and_checks": ["Plane-wave PAW calculations in VASP 6.6.1 (our patched build) of ordered supercells with the undoped lattice, on r²SCAN's structures (with rVV10 in a layered host), with no spin–orbit coupling. Our own script unfolds their bands onto the host's. Between two shapes of cell, for 120 donors and acceptors in r²SCAN, the dopant's effect on the Fermi level differed by a median of 0.006 eV (2% of its depth), and for one in ten by over 0.04 eV (9%). Its effect on the mass differed by under 4% of the mass for nine in ten."], "members": [{"member": "B", "note": "It takes the site Si 2b, beside 4 C (hexagonal). Another site or form lies close, and the other methods might prefer it. In HSE06, r²SCAN, TASK and LAK its effect on the Fermi level is uncertain.", "HSE06": -5.0, "r²SCAN": 2.0, "TASK": 2.0, "LAK": 2.0}, {"member": "Al", "note": "It takes the site Si 2b, beside 4 C (hexagonal). Another site or form lies close, and the other methods might prefer it. In HSE06, r²SCAN, TASK and LAK its effect on the Fermi level is uncertain. In HSE06, r²SCAN, TASK and LAK it mixes so much with the band that its mass is rough.", "HSE06": 13.0, "r²SCAN": 23.0, "TASK": 23.0, "LAK": 24.0}], "agreement": {"margin": 8.0, "all methods": {"on_each_member's_sign": {"agree": 1, "disagree": 0, "too_close_to_tell": 1}, "on_each_pair's_order": {"agree": 1, "disagree": 0}}, "r²SCAN against HSE06": {"on_each_member's_sign": {"agree": 1, "disagree": 0, "too_close_to_tell": 1}, "on_each_pair's_order": {"agree": 1, "disagree": 0}, "mean_difference": 8.5, "mean_absolute_difference_as_percent_of_the_mean_size": 94.4, "mean_absolute_difference_in_changes_between_members_as_percent_of_their_mean_size": 16.7}, "TASK against HSE06": {"on_each_member's_sign": {"agree": 1, "disagree": 0, "too_close_to_tell": 1}, "on_each_pair's_order": {"agree": 1, "disagree": 0}, "mean_difference": 8.5, "mean_absolute_difference_as_percent_of_the_mean_size": 94.4, "mean_absolute_difference_in_changes_between_members_as_percent_of_their_mean_size": 16.7}, "LAK against HSE06": {"on_each_member's_sign": {"agree": 1, "disagree": 0, "too_close_to_tell": 1}, "on_each_pair's_order": {"agree": 1, "disagree": 0}, "mean_difference": 9.0, "mean_absolute_difference_as_percent_of_the_mean_size": 100.0, "mean_absolute_difference_in_changes_between_members_as_percent_of_their_mean_size": 22.2}}}, {"quantity": "the scattering potential for holes, in eV Å³", "methods_and_checks": ["Plane-wave PAW calculations in VASP 6.6.1 (our patched build) of ordered supercells with the undoped lattice, on r²SCAN's structures (with rVV10 in a layered host), with no spin–orbit coupling. Our own script unfolds their bands onto the host's. The array folds host states near the valence edge onto each other, and the dopant's self-consistent potential mixes them. The scattering potential is the root-mean-square matrix element between those that first become nearly level, about 0.60 eV from the edge and 1.18 Å⁻¹ apart, times the cell's volume. Where a second band is nearly level at the same wavevector, the mean includes the element with it too, which may be zero by symmetry. In the Born approximation the rate of scattering between them goes as its square. It isn't a mobility, and says nothing of scattering between other states. It's left out where the dopant mixes them strongly with further levels. It hasn't been checked against measurements."], "members": [{"member": "B", "note": "It takes the site Si 2b, beside 4 C (hexagonal). Another site or form lies close, and the other methods might prefer it. In HSE06, r²SCAN, TASK and LAK its effect on the Fermi level is uncertain.", "HSE06": 40.0, "r²SCAN": 35.0, "TASK": 38.0, "LAK": 37.0}, {"member": "Al", "note": "It takes the site Si 2b, beside 4 C (hexagonal). Another site or form lies close, and the other methods might prefer it. In HSE06, r²SCAN, TASK and LAK its effect on the Fermi level is uncertain. In HSE06, r²SCAN, TASK and LAK it mixes so much with the band that its mass is rough.", "HSE06": 78.0, "r²SCAN": 68.0, "TASK": 69.0, "LAK": 70.0}], "agreement": {"margin": 10.0, "all methods": {"on_each_member's_sign": {"agree": 2, "disagree": 0}, "on_each_pair's_order": {"agree": 1, "disagree": 0}}, "r²SCAN against HSE06": {"on_each_member's_sign": {"agree": 2, "disagree": 0}, "on_each_pair's_order": {"agree": 1, "disagree": 0}, "mean_difference": -7.5, "mean_absolute_difference_as_percent_of_the_mean_size": 12.7, "mean_absolute_difference_in_changes_between_members_as_percent_of_their_mean_size": 13.2}, "TASK against HSE06": {"on_each_member's_sign": {"agree": 2, "disagree": 0}, "on_each_pair's_order": {"agree": 1, "disagree": 0}, "mean_difference": -5.5, "mean_absolute_difference_as_percent_of_the_mean_size": 9.3, "mean_absolute_difference_in_changes_between_members_as_percent_of_their_mean_size": 18.4}, "LAK against HSE06": {"on_each_member's_sign": {"agree": 2, "disagree": 0}, "on_each_pair's_order": {"agree": 1, "disagree": 0}, "mean_difference": -5.5, "mean_absolute_difference_as_percent_of_the_mean_size": 9.3, "mean_absolute_difference_in_changes_between_members_as_percent_of_their_mean_size": 13.2}}}, {"quantity": "the scattering potential for electrons, in eV Å³", "methods_and_checks": ["Plane-wave PAW calculations in VASP 6.6.1 (our patched build) of ordered supercells with the undoped lattice, on r²SCAN's structures (with rVV10 in a layered host), with no spin–orbit coupling. Our own script unfolds their bands onto the host's. The array folds host states near the conduction edge onto each other, and the dopant's self-consistent potential mixes them. The scattering potential is the root-mean-square matrix element between those that first become nearly level, about 0.00 eV from the edge and 1.18 Å⁻¹ apart, times the cell's volume. Where a second band is nearly level at the same wavevector, the mean includes the element with it too, which may be zero by symmetry. In the Born approximation the rate of scattering between them goes as its square. It isn't a mobility, and says nothing of scattering between other states. It's left out where the dopant mixes them strongly with further levels. It hasn't been checked against measurements."], "members": [{"member": "O", "note": "It takes the site Si 2a, beside 4 C (quasi-cubic). It lowers its site's symmetry to the point group m. The dopant's neighbours lie only 1.75 Å from the next dopant's, so this structure and its levels may be peculiar to this array. Another site or form lies close, and the other methods might prefer it. In HSE06, r²SCAN, TASK and LAK a band edge isn't well defined.", "HSE06": 35.0}, {"member": "P", "note": "It takes the site Si 2a, beside 4 C (quasi-cubic). Another site or form lies close, and the other methods might prefer it. In HSE06, r²SCAN, TASK and LAK its effect on the Fermi level is uncertain.", "HSE06": 20.0, "r²SCAN": 17.0, "TASK": 21.0, "LAK": 20.0}, {"member": "Ti", "note": "It takes the site Si 2a, beside 4 C (quasi-cubic). Another site or form lies close, and the other methods might prefer it. In LAK a band edge isn't well defined. In HSE06, r²SCAN and TASK other states lie between the host's edges, so the cell's own gap is narrower.", "HSE06": 20.0}, {"member": "V", "note": "It takes the site Si 2a, beside 4 C (quasi-cubic). In HSE06, r²SCAN, TASK and LAK it has a moment.", "HSE06": 21.0}, {"member": "Ge", "note": "It takes the site Si 2b, beside 4 C (hexagonal). Another site or form lies close, and the other methods might prefer it. In HSE06, r²SCAN, TASK and LAK other states lie between the host's edges, so the cell's own gap is narrower.", "HSE06": 10.0, "r²SCAN": 10.0, "TASK": 11.0, "LAK": 11.0}, {"member": "As", "note": "It takes the site Si 2a, beside 4 C (quasi-cubic). Another site or form lies close, and the other methods might prefer it. In HSE06, r²SCAN, TASK and LAK its effect on the Fermi level is uncertain.", "HSE06": 18.0, "r²SCAN": 18.0, "TASK": 20.0, "LAK": 18.0}, {"member": "Sn", "note": "It takes the site Si 2b, beside 4 C (hexagonal). Another site or form lies close, and the other methods might prefer it. In HSE06, r²SCAN, TASK and LAK other states lie between the host's edges, so the cell's own gap is narrower.", "HSE06": 20.0, "r²SCAN": 20.0, "TASK": 21.0, "LAK": 19.0}, {"member": "Sb", "note": "It takes the site Si 2a, beside 4 C (quasi-cubic). Another site or form lies close, and the other methods might prefer it. In HSE06, r²SCAN, TASK and LAK its effect on the Fermi level is uncertain.", "HSE06": 14.0, "r²SCAN": 12.0, "TASK": 15.0, "LAK": 15.0}, {"member": "Pb", "note": "It takes the site Si 2b, beside 4 C (hexagonal). Another site or form lies close, and the other methods might prefer it. In HSE06, r²SCAN, TASK and LAK a band edge isn't well defined.", "HSE06": 34.0, "r²SCAN": 35.0, "LAK": 34.0}], "agreement": {"margin": 10.0, "all methods": {"on_each_member's_sign": {"agree": 5, "disagree": 0, "too_close_to_tell": 1}, "on_each_pair's_order": {"agree": 5, "disagree": 0, "too_close_to_tell": 10}}, "r²SCAN against HSE06": {"on_each_member's_sign": {"agree": 5, "disagree": 0, "too_close_to_tell": 1}, "on_each_pair's_order": {"agree": 5, "disagree": 0, "too_close_to_tell": 10}, "mean_difference": -0.667, "mean_absolute_difference_as_percent_of_the_mean_size": 5.2, "mean_absolute_difference_in_changes_between_members_as_percent_of_their_mean_size": null}, "LAK against HSE06": {"on_each_member's_sign": {"agree": 5, "disagree": 0, "too_close_to_tell": 1}, "on_each_pair's_order": {"agree": 5, "disagree": 0, "too_close_to_tell": 10}, "mean_difference": 0.167, "mean_absolute_difference_as_percent_of_the_mean_size": 2.6, "mean_absolute_difference_in_changes_between_members_as_percent_of_their_mean_size": null}, "TASK against HSE06": {"on_each_member's_sign": {"agree": 4, "disagree": 0, "too_close_to_tell": 1}, "on_each_pair's_order": {"agree": 0, "disagree": 0, "too_close_to_tell": 10}, "mean_difference": 1.2, "mean_absolute_difference_as_percent_of_the_mean_size": 7.3, "mean_absolute_difference_in_changes_between_members_as_percent_of_their_mean_size": null}}}, {"quantity": "the Fermi level's depth into the conduction band, in eV", "methods_and_checks": ["Plane-wave PAW calculations in VASP 6.6.1 (our patched build) of ordered supercells with the undoped lattice, on r²SCAN's structures (with rVV10 in a layered host), with no spin–orbit coupling. Our own script unfolds their bands onto the host's. The rise of the absorption edge, or of the Fermi level over the valence edge, missed our check: for 10 donors in oxides and GaN, HSE06's was always above the measured one, by a median of 0.24 eV, or 82%, and the meta-GGAs' by 0.23 to 0.29 eV. It had the right order in 39 of the 41 pairs of one lab's samples that differ by over 0.05 eV. Between two shapes of cell, for 120 donors and acceptors in r²SCAN, the dopant's effect on the Fermi level differed by a median of 0.006 eV (2% of its depth), and for one in ten by over 0.04 eV (9%). Its effect on the mass differed by under 4% of the mass for nine in ten."], "members": [{"member": "P", "note": "It takes the site Si 2a, beside 4 C (quasi-cubic). Another site or form lies close, and the other methods might prefer it. In HSE06, r²SCAN, TASK and LAK its effect on the Fermi level is uncertain.", "HSE06": 0.421, "TASK": 0.457, "LAK": 0.394}, {"member": "As", "note": "It takes the site Si 2a, beside 4 C (quasi-cubic). Another site or form lies close, and the other methods might prefer it. In HSE06, r²SCAN, TASK and LAK its effect on the Fermi level is uncertain.", "HSE06": 0.418, "TASK": 0.435, "LAK": 0.394}, {"member": "Sb", "note": "It takes the site Si 2a, beside 4 C (quasi-cubic). Another site or form lies close, and the other methods might prefer it. In HSE06, r²SCAN, TASK and LAK its effect on the Fermi level is uncertain.", "HSE06": 0.54, "TASK": 0.576, "LAK": 0.527}]}, {"quantity": "the electrons' optical mass, in free electron masses", "methods_and_checks": ["Plane-wave PAW calculations in VASP 6.6.1 (our patched build) of ordered supercells with the undoped lattice, on r²SCAN's structures (with rVV10 in a layered host), with no spin–orbit coupling. Our own script unfolds their bands onto the host's. The masses missed our check against measured plasma energies: for 10 pairs of host and dopant, HSE06's median error was 32%, and the meta-GGAs' 19 to 34%. In HSE06, Mo in In₂O₃ got no mass, and counts as a miss. P in Ge was within 1%, Sn in In₂O₃ about 10% too light, C in GaAs 45% too heavy, and Nb in SrTiO₃ 65% too light. Two labs' masses for Al in ZnO themselves differ by a factor of 1.8. Between two shapes of cell, for 120 donors and acceptors in r²SCAN, the dopant's effect on the Fermi level differed by a median of 0.006 eV (2% of its depth), and for one in ten by over 0.04 eV (9%). Its effect on the mass differed by under 4% of the mass for nine in ten."], "members": [{"member": "P", "note": "It takes the site Si 2a, beside 4 C (quasi-cubic). Another site or form lies close, and the other methods might prefer it. In HSE06, r²SCAN, TASK and LAK its effect on the Fermi level is uncertain.", "HSE06": 0.488, "r²SCAN": 0.519, "TASK": 0.503, "LAK": 0.528}, {"member": "As", "note": "It takes the site Si 2a, beside 4 C (quasi-cubic). Another site or form lies close, and the other methods might prefer it. In HSE06, r²SCAN, TASK and LAK its effect on the Fermi level is uncertain.", "HSE06": 0.493, "r²SCAN": 0.521, "TASK": 0.495, "LAK": 0.532}, {"member": "Sb", "note": "It takes the site Si 2a, beside 4 C (quasi-cubic). Another site or form lies close, and the other methods might prefer it. In HSE06, r²SCAN, TASK and LAK its effect on the Fermi level is uncertain.", "HSE06": 0.493, "r²SCAN": 0.52, "TASK": 0.509, "LAK": 0.531}], "agreement": {"margin": 0.04, "all methods": {"on_each_member's_sign": {"agree": 3, "disagree": 0}, "on_each_pair's_order": {"agree": 0, "disagree": 0, "too_close_to_tell": 3}}, "r²SCAN against HSE06": {"on_each_member's_sign": {"agree": 3, "disagree": 0}, "on_each_pair's_order": {"agree": 0, "disagree": 0, "too_close_to_tell": 3}, "mean_difference": 0.0287, "mean_absolute_difference_as_percent_of_the_mean_size": 5.8, "mean_absolute_difference_in_changes_between_members_as_percent_of_their_mean_size": null}, "TASK against HSE06": {"on_each_member's_sign": {"agree": 3, "disagree": 0}, "on_each_pair's_order": {"agree": 0, "disagree": 0, "too_close_to_tell": 3}, "mean_difference": 0.011, "mean_absolute_difference_as_percent_of_the_mean_size": 2.2, "mean_absolute_difference_in_changes_between_members_as_percent_of_their_mean_size": null}, "LAK against HSE06": {"on_each_member's_sign": {"agree": 3, "disagree": 0}, "on_each_pair's_order": {"agree": 0, "disagree": 0, "too_close_to_tell": 3}, "mean_difference": 0.039, "mean_absolute_difference_as_percent_of_the_mean_size": 7.9, "mean_absolute_difference_in_changes_between_members_as_percent_of_their_mean_size": null}}}, {"quantity": "the electrons' optical mass over that of the undoped host's rigid bands with as many, less one, in %", "methods_and_checks": ["Plane-wave PAW calculations in VASP 6.6.1 (our patched build) of ordered supercells with the undoped lattice, on r²SCAN's structures (with rVV10 in a layered host), with no spin–orbit coupling. Our own script unfolds their bands onto the host's. Between two shapes of cell, for 120 donors and acceptors in r²SCAN, the dopant's effect on the Fermi level differed by a median of 0.006 eV (2% of its depth), and for one in ten by over 0.04 eV (9%). Its effect on the mass differed by under 4% of the mass for nine in ten."], "members": [{"member": "P", "note": "It takes the site Si 2a, beside 4 C (quasi-cubic). Another site or form lies close, and the other methods might prefer it. In HSE06, r²SCAN, TASK and LAK its effect on the Fermi level is uncertain.", "HSE06": -2.0, "r²SCAN": 2.0, "TASK": 3.0, "LAK": 1.0}, {"member": "As", "note": "It takes the site Si 2a, beside 4 C (quasi-cubic). Another site or form lies close, and the other methods might prefer it. In HSE06, r²SCAN, TASK and LAK its effect on the Fermi level is uncertain.", "HSE06": -1.0, "r²SCAN": 2.0, "TASK": 1.0, "LAK": 2.0}, {"member": "Sb", "note": "It takes the site Si 2a, beside 4 C (quasi-cubic). Another site or form lies close, and the other methods might prefer it. In HSE06, r²SCAN, TASK and LAK its effect on the Fermi level is uncertain.", "HSE06": 0.0, "r²SCAN": 2.0, "TASK": 4.0, "LAK": 2.0}], "agreement": {"margin": 8.0, "all methods": {"on_each_member's_sign": {"agree": 0, "disagree": 0, "too_close_to_tell": 3}, "on_each_pair's_order": {"agree": 0, "disagree": 0, "too_close_to_tell": 3}}, "r²SCAN against HSE06": {"on_each_member's_sign": {"agree": 0, "disagree": 0, "too_close_to_tell": 3}, "on_each_pair's_order": {"agree": 0, "disagree": 0, "too_close_to_tell": 3}, "mean_difference": 3.0, "mean_absolute_difference_as_percent_of_the_mean_size": null, "mean_absolute_difference_in_changes_between_members_as_percent_of_their_mean_size": null}, "TASK against HSE06": {"on_each_member's_sign": {"agree": 0, "disagree": 0, "too_close_to_tell": 3}, "on_each_pair's_order": {"agree": 0, "disagree": 0, "too_close_to_tell": 3}, "mean_difference": 3.67, "mean_absolute_difference_as_percent_of_the_mean_size": null, "mean_absolute_difference_in_changes_between_members_as_percent_of_their_mean_size": null}, "LAK against HSE06": {"on_each_member's_sign": {"agree": 0, "disagree": 0, "too_close_to_tell": 3}, "on_each_pair's_order": {"agree": 0, "disagree": 0, "too_close_to_tell": 3}, "mean_difference": 2.67, "mean_absolute_difference_as_percent_of_the_mean_size": null, "mean_absolute_difference_in_changes_between_members_as_percent_of_their_mean_size": null}}}]}